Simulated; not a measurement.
{"formula": "Ba2Nb2O7", "space_group": "Cmc2_1", "property": "second-order optical susceptibility", "method": {"name": "r²SCAN perturbation theory to third order, for the electrons at low frequency with the ions held", "program": "The DFT code, with our own scripts for the figures over directions", "known_error": "In our tests on 17 crystals with gaps over 1.5 eV in r²SCAN, a main entry was typically 15% from the one measured with infrared light and at worst 3 times it, in NaNO₂, and small entries were far rougher."}, "notes": ["The response has local fields but no excitons, and keeps r²SCAN's own gap, which is about 3.3 eV on its k-mesh, though a mesh can miss the band edges.", "d is half of χ⁽²⁾, in Voigt's notation with x, y and z along a, b and c. Symmetry, and Kleinman's at low frequency, gives the entries that aren't listed, and all change sign in the inverted crystal.", "A powder's d is Kurtz and Perry's root mean square over orientations, which ignores phase matching. The largest d is a size, without its sign.", "Miller's ratio is the powder's d over the cube of the mean linear susceptibility.", "The remaining notes are on the crystal's structure and ground state.", "In a wide-gap oxide of Ti, V, Nb, Ta, Mo or W, the gap in r²SCAN is typically 0 to 15% below the measured edge of absorption, by our tests."], "structure": {"cell": {"a": 4.018, "b": 27.277, "c": 6.019}, "sites": [["Ba", "4a", 0, 0.0514, 0], ["Ba", "4a", 0, 0.2008, 0.4276], ["Nb", "4a", 0, 0.3364, 0.451], ["Nb", "4a", 0, 0.4389, 0.9934], ["O", "4a", 0, 0.0531, 0.5242], ["O", "4a", 0, 0.1527, 0.9833], ["O", "4a", 0, 0.2873, 0.6632], ["O", "4a", 0, 0.2968, 0.2116], ["O", "4a", 0, 0.3906, 0.7828], ["O", "4a", 0, 0.403, 0.2788], ["O", "4a", 0, 0.4941, 0.7899]], "relaxed_in": "r²SCAN", "starting_structure": "a guess, made by putting other elements into another crystal's structure, and relaxing or resizing it with learned potentials"}, "values": {"powder_d_pm_per_V": 4.42, "largest_d_with_pump_and_harmonic_polarised_alike_pm_per_V": 7.36, "light_polarised_for_that_d": "at θ = 37° from z and φ = 0° from x", "d_pm_per_V": {"d33": 6.57, "d31": 4.62, "d32": -1.15}, "refractive_indices_for_light_polarised": {"along a": 2.166, "along b": 2.024, "along c": 2.11}, "miller_ratio_pm_per_V": 0.111}, "ground_state": {"method": "r²SCAN", "program": "dft", "energy_above_hull_meV_per_atom": 10, "magnetic_order": "none"}, "run_times": {"this_property": ["r²SCAN DFPT Raman tensors and χ⁽²⁾ with their ground state (22 atoms, 15 k-points, 144-point k-mesh for the density and further k-points of its own for the field's response): 2.6 min on 16 vCPUs (AMD EPYC)."]}}